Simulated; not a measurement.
{"property": "hyperfine couplings of a paramagnetic defect, as ESR and ENDOR would see them", "host": "Hf₀.₅Zr₀.₅O₂ in hafnia's polar orthorhombic form, with Hf and Zr in alternate (001) planes", "formula": "HfZrO4", "defect": "F on a site of O next to Sr on a site of Hf", "symbol": "F_O–Sr_Hf", "charge": 0, "spin_S": "1/2", "lies_on": "site 2 of O's 4 kinds (2 Hf and 1 Zr at a mean 2.11 Å in the crystal)", "method": "Every coupling is calculated by DFT, and not measured, in the plane-wave PAW program VASP 6.6.1 (a patched build), with the tensors as in Szász, Hornos, Marsman and Gali (Phys. Rev. B 88, 075202). Each is under its method's name: the screened hybrid HSE06; DD-PBE0, an unscreened hybrid with a share of 1/ε∞ = 0.205 of exact exchange (with ε∞ from r²SCAN in our DFT code); the meta-GGA r²SCAN; or the GGA PBEsol. With less exact exchange a trapped carrier tends to spread further. The cell has 144 sites, on r²SCAN's lattice from our DFT code, with the Γ point alone, a cutoff of 400 eV and the PAW files F, Hf_sv, O, Sr_sv_GW and Zr_sv_GW. The starting structure and the spin came from an earlier search over sites, shapes and spins, in r²SCAN and HSE06 in our DFT code. HSE06 relaxed it at that spin, aiming at forces under 0.05 eV/Å. Each method was then made self-consistent at that one structure and spin, from HSE06's orbitals. The contact term includes VASP's perturbative term for the core's polarisation at F and O, which VASP finds with a GGA's potential in every method. It leaves out the frozen core's polarisation at Hf, Sr and Zr. No quadrupole coupling is given for Hf, as the field gradient there depends too much on the PAW file or on spin–orbit coupling. The calculation is scalar-relativistic, with no spin–orbit coupling, and so has no g shift and no orbital term. It has no vibrations either. Nuclear spins, moments and abundances are from EasySpin's table, after Stone (IAEA INDC(NDS)-0658 and 0650).", "lab_check": "For nuclei other than transition-metal guests' own, the method passed its check against 73 measured couplings of 45 centres: HSE06's median error in a coupling's size was 7%, with 65 within 30%. DD-PBE0's was 7%, r²SCAN's 10% and PBEsol's 19%. HSE06's median error in 16 measured quadrupole couplings' sizes was 8%, and 58 of 71 centres had the point group of their source's model. Signs weren't checked, and many of the measured values were read from abstracts or from others' tables. Another 8 measured centres have no finished calculation.", "known_error": "In tests in HSE06 on a few centres, the largest coupling of the atom with the most spin changed by up to 7% in a cell twice as large (5 centres, in SiC, AlN, Si₃N₄ and HfO₂), by up to 3% with a higher cutoff and finer grids (9 centres), and by under 1% when relaxed further (10). In the first two of those tests, weaker couplings changed by up to 11% and 6%. All of those were at the Γ point. For five more centres in smaller cells of InGaZnO₄, In₂O₃ and ZnO, three of them at a mean-value point, the higher cutoff and finer grids changed none by over 4%. In narrower gaps the spin reaches further, and the errors are larger: for Se⁺ in Si, in PBEsol, 512 sites on a mesh changed the nearest Si's coupling by about 20%, and a weaker one by over a factor of two. Each PAW file was tested on a few small radicals or free ions, against all-electron X2C in PySCF in the same functional, with the coupling's operator by our own code. Each isotope below has VASP's error in a for the worst test with s-like spin, and for the worst with pure p or d spin, whose a comes from polarisation alone, where there was such a test. Those errors are percentages of the all-electron HSE06 value, and a positive one lies on the side away from zero. With p or d spin, much of r²SCAN's and PBEsol's difference from HSE06 in a is this error in the core's treatment, so b and the atoms' spins compare the functionals more fairly. The field gradients weren't tested in that way. Quadrupole couplings of B, Zn, Ga, Ge and In may be somewhat off. Searching 61 defects again, with three times the random moves, found a lower state at 7 of their 183 stable charges (4%).", "definitions": "Couplings are for H = S·A·I, with the state's whole spin S, and include the sign of the isotope's magnetic moment. The isotropic part a is the contact term. The axial part b is half of the dipolar principal value of largest size, so an axial tensor has a + 2b along its axis and a − b across it. At g = 2, 28.0 MHz splits a line by 1 mT. Vzz is the electric field gradient's principal value of largest size, and η is |Vxx − Vyy|/|Vzz|. In the methods other than HSE06, b and Vzz are from the principal values whose axes lie nearest to HSE06's. An atom's spin is the net spin, in electrons, of all the space that is nearer to it than to any other atom, so a vacancy's is shared among its neighbours. The parts by angular momentum are those within its PAW sphere, which misses much of a diffuse orbital and can take in some of a neighbour's. Places are in Å from the defect's middle. They and the axes are in the Cartesian frame of the primitive cell below. A small v is a vacancy.", "notes": ["In the search this charge was never the lowest, at any Fermi level in the gap, so it would be seen only out of equilibrium, as after light or irradiation.", "The atom with the most spin lies 4.7 Å from the defect, so the defect's images in the next cells may have helped to set its place.", "A small a of Zr is rough, and wasn't used in finding the point group. The couplings were calculated with VASP's fine grid doubled. "], "structure_in_HSE06": {"in_words": "One Sr lies on a 7-fold site of Hf, with 1 F at 2.25 Å and 7 O at 2.31 to 3.13 Å. One F lies on a 3-fold site of O, with 1 Zr at 2.15 Å, 1 Hf at 2.17 Å, 1 Sr at 2.25 Å and 5 O at 2.35 to 2.78 Å. Those two atoms are 2.25 Å apart.", "atoms_as_element_x_y_z_spin": ["Sr 0.46 -0.94 0.42 0.01", "F -0.46 0.94 -0.42 0.00", "Zr 0.15 1.83 -2.27 0.00", "Hf -2.26 1.83 0.41 0.00", "O -1.05 -2.07 1.75 0.00", "O -1.14 3.14 -0.90 0.00", "O 1.79 -2.41 1.76 0.00", "O 1.70 -2.45 -0.98 0.00", "O 1.07 0.10 2.49 0.00", "O -1.24 -2.06 -0.96 0.00", "O 2.57 0.14 -0.42 0.46", "O 1.48 2.71 -0.86 0.00", "O -3.01 0.09 -0.33 0.00", "O -1.61 0.76 -2.87 0.00", "O -1.60 0.71 2.11 0.00", "O 1.00 0.05 -2.81 0.01", "O 4.77 0.69 -0.33 0.51"]}, "spin_on_all_atoms_by_element": {"HSE06": {"F": 0.0, "Hf": -0.03, "O": 1.03, "Sr": 0.01, "Zr": -0.01}, "DD-PBE0": {"F": 0.0, "Hf": -0.03, "O": 1.03, "Sr": 0.01, "Zr": -0.01}, "r²SCAN": {"F": 0.0, "Hf": -0.02, "O": 1.03, "Sr": 0.01, "Zr": -0.01}, "PBEsol": {"F": 0.0, "Hf": -0.02, "O": 1.02, "Sr": 0.01, "Zr": -0.01}}, "isotopes": {"⁸⁷Sr": {"I": "9/2", "γ/2π_MHz/T": -1.851, "Q_barn": 0.305, "natural_abundance_percent": 7.0, "tests_on_radicals": {"with s-like spin": {"all_electron_a_in_HSE06_MHz": -405, "VASP's_error_percent": {"HSE06": -2, "r²SCAN": 24, "PBEsol": -1}}, "VASP's_error_in_b_in_HSE06_percent": 8}}, "¹⁹F": {"I": "1/2", "γ/2π_MHz/T": 40.078, "natural_abundance_percent": 100.0, "tests_on_radicals": {"with s-like spin": {"all_electron_a_in_HSE06_MHz": 999, "VASP's_error_percent": {"HSE06": -1, "r²SCAN": 7, "PBEsol": 0}}, "with pure p spin": {"all_electron_a_in_HSE06_MHz": 153, "VASP's_error_percent": {"HSE06": 32, "r²SCAN": 205, "PBEsol": 59}}, "VASP's_error_in_b_in_HSE06_percent": 1}}, "¹⁷O": {"I": "5/2", "γ/2π_MHz/T": -5.774, "Q_barn": -0.0256, "natural_abundance_percent": 0.038, "tests_on_radicals": {"with s-like spin": {"all_electron_a_in_HSE06_MHz": -275, "VASP's_error_percent": {"HSE06": 3, "r²SCAN": 15, "PBEsol": 6}}, "with pure p spin": {"all_electron_a_in_HSE06_MHz": -58.8, "VASP's_error_percent": {"HSE06": 5, "r²SCAN": 69, "PBEsol": 19}}, "VASP's_error_in_b_in_HSE06_percent": 2}}, "¹⁷⁷Hf": {"I": "7/2", "γ/2π_MHz/T": 1.728, "Q_barn": 3.37, "natural_abundance_percent": 18.6, "tests_on_radicals": {"with pure d spin": "none", "with s-like spin": {"all_electron_a_in_HSE06_MHz": 511, "VASP's_error_percent": {"HSE06": 10, "r²SCAN": 10, "PBEsol": 12}}, "VASP's_error_in_b_in_HSE06_percent": -7}}, "⁹¹Zr": {"I": "5/2", "γ/2π_MHz/T": -3.975, "Q_barn": -0.176, "natural_abundance_percent": 11.22, "tests_on_radicals": {"with pure d spin": {"all_electron_a_in_HSE06_MHz": 241, "VASP's_error_percent": {"HSE06": 16, "r²SCAN": 58}}, "with s-like spin": {"all_electron_a_in_HSE06_MHz": -255, "VASP's_error_percent": {"HSE06": -12, "r²SCAN": -9, "PBEsol": -10}}, "VASP's_error_in_b_in_HSE06_percent": 0}}}, "about_the_shells": "No symmetry was imposed on the runs. The approximate point group has those of the crystal's operations that keep the nearby atoms within 0.07 Å (0.2 Å in a flexible network, if its bonds match), and the main spins and their couplings within 15%, in HSE06 or on a mesh if one was run. Spins and tensors are averaged over it, since the supercell and its k-point often have less symmetry than the defect. Where they split like nuclei by more than that, the group found is too low. A shell is the nuclei of one element that lie about as far from the defect's middle and whose principal values match within about 5% of the largest, by symmetry or by chance. Its values are their mean, and its place, neighbours and axis are those of one of them. Only the defect's own atoms, those with the most spin and the most strongly coupled are given, and none that lies nearly as close to the defect's image in the next cell. The values are for one frozen structure, whose spin can be gathered on fewer atoms than ESR finds. A real centre that hops or tunnels between like distortions shows their average, and one on another of the host's sites may differ.", "approximate_point_group": "C1", "shells": [{"nucleus": "⁸⁷Sr", "count": 1, "role": "the defect's own", "place_Å": "0.46 -0.94 0.42", "from_the_nearest_atom_with_the_most_spin_Å": 4.67, "neighbours": "1 F at 2.25 Å and 7 O at 2.31 to 3.13 Å", "spin_on_each_atom": {"HSE06": 0.007, "DD-PBE0": 0.007, "r²SCAN": 0.007, "PBEsol": 0.008}, "spin_in_its_sphere_in_HSE06": {"s": 0.001, "p": 0.005, "d": 0.002, "f": 0.001}, "isotropic_a_MHz": {"HSE06": -4.19, "DD-PBE0": -4.11, "r²SCAN": -5.56, "PBEsol": -2.64}, "axial_b_MHz": {"HSE06": -2.54, "DD-PBE0": -2.57, "r²SCAN": -2.78, "PBEsol": -2.85}, "principal_values_in_HSE06_MHz": [-9.26, -1.66, -1.65], "axis_of_b_in_HSE06": "0.75 0.51 -0.41", "quadrupole_coupling_eQVzz/h_MHz": {"HSE06": -21.5, "DD-PBE0": -21.5, "r²SCAN": -22.8, "PBEsol": -21.3}, "η_in_HSE06": 0.87}, {"nucleus": "¹⁹F", "count": 1, "role": "the defect's own", "place_Å": "-0.46 0.94 -0.42", "from_the_nearest_atom_with_the_most_spin_Å": 5.23, "neighbours": "1 Zr at 2.15 Å, 1 Hf at 2.17 Å, 1 Sr at 2.25 Å and 1 O at 2.35 Å", "spin_on_each_atom": {"HSE06": 0.001, "DD-PBE0": 0.001, "r²SCAN": 0.001, "PBEsol": 0.001}, "isotropic_a_MHz": {"HSE06": -0.31, "DD-PBE0": -0.28, "r²SCAN": -0.31, "PBEsol": -0.13}, "core's_part_of_a_in_HSE06_MHz": -0.6, "axial_b_MHz": {"HSE06": 2.23, "DD-PBE0": 2.24, "r²SCAN": 2.29, "PBEsol": 2.18}, "principal_values_in_HSE06_MHz": [4.15, -2.62, -2.45], "axis_of_b_in_HSE06": "0.99 -0.13 -0.01"}, {"nucleus": "¹⁷O", "count": 1, "role": "the one with the most spin in HSE06", "place_Å": "4.77 0.69 -0.33", "neighbours": "2 Hf at 2.12 to 2.19 Å, 1 O at 2.26 Å and 1 Zr at 2.26 Å", "spin_on_each_atom": {"HSE06": 0.509, "DD-PBE0": 0.502, "r²SCAN": 0.483, "PBEsol": 0.441}, "spin_in_its_sphere_in_HSE06": {"s": 0.011, "p": 0.434}, "isotropic_a_MHz": {"HSE06": -60.0, "DD-PBE0": -54.7, "r²SCAN": -81.2, "PBEsol": -35.7}, "core's_part_of_a_in_HSE06_MHz": 70.5, "axial_b_MHz": {"HSE06": -81.8, "DD-PBE0": -80.6, "r²SCAN": -77.5, "PBEsol": -68.4}, "principal_values_in_HSE06_MHz": [-224, 22.5, 21.1], "axis_of_b_in_HSE06": "0.88 0.43 0.20", "quadrupole_coupling_eQVzz/h_MHz": {"HSE06": -7.59, "DD-PBE0": -7.45, "r²SCAN": -6.97, "PBEsol": -5.98}, "η_in_HSE06": 0.06}, {"nucleus": "¹⁷O", "count": 1, "place_Å": "2.57 0.14 -0.42", "from_the_nearest_atom_with_the_most_spin_Å": 2.26, "neighbours": "1 Hf at 2.01 Å, 1 Zr at 2.14 Å, 1 O at 2.26 Å and 1 Sr at 2.52 Å", "spin_on_each_atom": {"HSE06": 0.46, "DD-PBE0": 0.455, "r²SCAN": 0.437, "PBEsol": 0.403}, "spin_in_its_sphere_in_HSE06": {"s": 0.009, "p": 0.391}, "isotropic_a_MHz": {"HSE06": -50.0, "DD-PBE0": -45.6, "r²SCAN": -69.3, "PBEsol": -30.6}, "core's_part_of_a_in_HSE06_MHz": 63.1, "axial_b_MHz": {"HSE06": -73.3, "DD-PBE0": -72.2, "r²SCAN": -69.3, "PBEsol": -61.4}, "principal_values_in_HSE06_MHz": [-196, 24.0, 22.6], "axis_of_b_in_HSE06": "1.00 0.02 0.03", "quadrupole_coupling_eQVzz/h_MHz": {"HSE06": -7.47, "DD-PBE0": -7.34, "r²SCAN": -6.82, "PBEsol": -6.01}, "η_in_HSE06": 0.44}, {"nucleus": "¹⁷⁷Hf", "count": 1, "place_Å": "3.11 1.88 0.45", "from_the_nearest_atom_with_the_most_spin_Å": 2.19, "neighbours": "7 O at 2.01 to 2.25 Å", "spin_on_each_atom": {"HSE06": -0.02, "DD-PBE0": -0.018, "r²SCAN": -0.017, "PBEsol": -0.011}, "spin_in_its_sphere_in_HSE06": {"s": -0.001, "p": -0.001, "d": -0.019}, "isotropic_a_MHz": {"HSE06": -24.2, "DD-PBE0": -23.0, "r²SCAN": -22.7, "PBEsol": -18.5}, "axial_b_MHz": {"HSE06": -0.77, "DD-PBE0": -0.71, "r²SCAN": -0.67, "PBEsol": -0.41}, "principal_values_in_HSE06_MHz": [-25.7, -24.1, -22.7]}, {"nucleus": "¹⁷⁷Hf", "count": 1, "place_Å": "5.76 -1.04 0.40", "from_the_nearest_atom_with_the_most_spin_Å": 2.12, "neighbours": "7 O at 2.09 to 2.19 Å", "spin_on_each_atom": {"HSE06": -0.006, "DD-PBE0": -0.006, "r²SCAN": -0.007, "PBEsol": -0.005}, "spin_in_its_sphere_in_HSE06": {"p": -0.001, "d": -0.006}, "isotropic_a_MHz": {"HSE06": -14.7, "DD-PBE0": -14.2, "r²SCAN": -15.5, "PBEsol": -12.9}, "axial_b_MHz": {"HSE06": -0.46, "DD-PBE0": -0.43, "r²SCAN": -0.42, "PBEsol": -0.33}, "principal_values_in_HSE06_MHz": [-15.6, -14.3, -14.1], "axis_of_b_in_HSE06": "-0.61 0.70 -0.38"}, {"nucleus": "¹⁷O", "count": 1, "place_Å": "7.41 0.08 -0.36", "from_the_nearest_atom_with_the_most_spin_Å": 2.71, "neighbours": "2 Hf at 2.05 to 2.13 Å and 1 Zr at 2.17 Å", "spin_on_each_atom": {"HSE06": 0.028, "DD-PBE0": 0.031, "r²SCAN": 0.043, "PBEsol": 0.057}, "spin_in_its_sphere_in_HSE06": {"s": 0.001, "p": 0.026}, "isotropic_a_MHz": {"HSE06": -4.98, "DD-PBE0": -4.79, "r²SCAN": -7.56, "PBEsol": -4.21}, "core's_part_of_a_in_HSE06_MHz": 4.26, "axial_b_MHz": {"HSE06": -5.16, "DD-PBE0": -5.52, "r²SCAN": -7.32, "PBEsol": -8.98}, "principal_values_in_HSE06_MHz": [-15.3, 0.26, 0.1], "axis_of_b_in_HSE06": "0.88 -0.45 0.12", "quadrupole_coupling_eQVzz/h_MHz": {"HSE06": 1.16, "DD-PBE0": 1.08, "r²SCAN": 0.86, "PBEsol": 0.73}, "η_in_HSE06": 0.58}, {"nucleus": "⁹¹Zr", "count": 1, "place_Å": "2.82 -1.00 -2.21", "from_the_nearest_atom_with_the_most_spin_Å": 3.18, "neighbours": "7 O at 2.06 to 2.21 Å", "spin_on_each_atom": {"HSE06": -0.007, "DD-PBE0": -0.006, "r²SCAN": -0.007, "PBEsol": -0.005}, "spin_in_its_sphere_in_HSE06": {"s": -0.001, "d": -0.005}, "isotropic_a_MHz": {"HSE06": 6.27, "DD-PBE0": 5.75, "r²SCAN": 5.73, "PBEsol": 4.99}, "axial_b_MHz": {"HSE06": 0.36, "DD-PBE0": 0.35, "r²SCAN": 0.35, "PBEsol": 0.28}, "principal_values_in_HSE06_MHz": [6.98, 6.26, 5.57], "quadrupole_coupling_eQVzz/h_MHz": {"HSE06": 19.7, "DD-PBE0": 19.6, "r²SCAN": 19.0, "PBEsol": 18.9}, "η_in_HSE06": 0.23}], "agreement_between_methods": {"about": "Each is against HSE06. The overlap is 1 − Σ|s − s′|/Σ(|s| + |s′|) over all atoms, and is 1 where their spins are the same. The counts and the mean are over the shells above that have a principal value of 5 MHz or more in HSE06, and the mean is of the changes' sizes, in the principal value whose axis lies nearest to that of HSE06's largest. DD-PBE0 has nearly HSE06's share of exact exchange in this host, so their agreement is little test.", "DD-PBE0": {"overlap_of_the_atoms'_spins": 0.99, "shells_with_the_same_sign_of_a": "7 of 7", "same_strongest_shell": true, "mean_change_in_the_largest_principal_value_percent": 4}, "r²SCAN": {"overlap_of_the_atoms'_spins": 0.95, "shells_with_the_same_sign_of_a": "7 of 7", "same_strongest_shell": true, "mean_change_in_the_largest_principal_value_percent": 14}, "PBEsol": {"overlap_of_the_atoms'_spins": 0.88, "shells_with_the_same_sign_of_a": "7 of 7", "same_strongest_shell": true, "mean_change_in_the_largest_principal_value_percent": 23}}, "host_crystal": {"space_group": "Pc", "primitive_cell_Å": ["0.0000 5.0511 0.0000", "-0.0077 0.0000 5.0781", "5.2654 0.0000 -0.0080"], "supercell_matrix": [[-2, 1, -1], [1, -2, -1], [-1, -2, 1]], "nearest_image_Å": 12.5}, "run_times": ["a rough start in PBEsol or PBEsol+U, an HSE06 relaxation, and the couplings in HSE06 and then in the three other methods, in VASP (144 atoms): 10,398 s on 16 vCPUs (AMD EPYC)."]}